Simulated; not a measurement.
{"formula": "DyPSe3S", "space_group": "P-1", "property": "point defect", "of": {"defect": "interstitial Se"}, "method": {"name": "r²SCAN+rVV10 supercell at one k-point, searched from several starting structures in PBEsol, corrected for its size, and set against HSE06's band edges", "program": "VASP 6.6.1, with our DFT code for the band edges and the permittivity, and pydefect 0.10.1 for the correction"}, "notes": ["Charges from +4 to −2 were calculated, in a supercell of 48 atoms whose images lie 11.0 Å apart. There, at one mean-value k-point, away from Γ, VASP relaxed 32 defect structures with PBEsol, and then, with r²SCAN+rVV10, the best at each charge that the defect held. A relaxation stops, often at its first step in the second functional, once it is predicted to gain under 4 meV more in the first or 8 meV in the second, and that gain is counted. One that runs out of steps may have up to 50 meV left. The size correction (after Kumagai and Oba) uses a static permittivity of 5.5 to 10.9 by axis.", "Each charge's spin was chosen at a k-point that splits degenerate levels, and in PBEsol unless another came close there, so a higher one may be the true one. Only its likeliest places were calculated, so a lower one may have been missed. Only the nearest neighbours are listed, so longer bonds may be left out.", "The remaining notes are on the crystal's structure and ground state.", "Dy is calculated as trivalent, with its 4f electrons held in the core, so their moment and levels are left out. Its PAW file is pslibrary's, regenerated with an added f projector that was set by agreement with VASP.", "The gap in r²SCAN+rVV10 is typically 20 to 30% too narrow, by our tests."], "caution": "Some of these results are doubtful; see the notes after them.", "values": {"stable_charges": null, "transition_levels": null, "formation_energy_with_fermi_level_at_valence_band_top_eV": null, "formation_energy_with_fermi_level_in_mid_gap_eV": null}, "structure": {"cell": {"a": 6.641, "b": 6.8, "c": 7.163, "alpha": 84.93, "beta": 88.43, "gamma": 80.18}, "sites": [["Dy", "2i", 0.2116, 0.1968, 0.0656], ["P", "2i", 0.3076, 0.7705, 0.7989], ["Se", "2i", 0.0737, 0.0423, 0.7344], ["Se", "2i", 0.1222, 0.5321, 0.7683], ["Se", "2i", 0.4267, 0.2612, 0.3841], ["S", "2i", 0.3951, 0.7777, 0.073]], "relaxed_in": "r²SCAN+rVV10", "starting_structure": "a calculated one from the Open Quantum Materials Database"}, "ground_state": {"method": "r²SCAN+rVV10", "program": "our DFT code", "energy_above_hull_meV_per_atom": 12, "magnetic_order_without_4f_moments": "none"}, "notes_on_the_results": {"notes": ["The band edges are HSE06's, by our DFT code, 2.1 eV apart. Aligned by the mean electrostatic potential, HSE06's valence-band top lies 0.29 eV below r²SCAN+rVV10's, and its conduction-band bottom 0.27 eV above r²SCAN+rVV10's, whose gap is 1.57 eV with the supercell's settings. The 4f electrons of Dy are held in the core, so any band edge, level or trapping that they would bring is left out. Unless it is said below, a deep level stays put while those edges move, so its depth changes by that edge's shift.", "The defect's levels aren't settled, since at a charge of +4 the whole cell rearranged. Started from the same rearrangement, the perfect supercell gains nothing that matters in PBEsol, so the rearrangement is the defect's own, and reaches too far for this cell.", "The study goes on without counting those runs of the defect, so none of the numbers below is settled. As the Fermi level rises through the gap, the defect's charge goes from +2 to +1, then 0. (+2/+1) lies 0.22 eV above the valence-band top and 1.91 eV below the conduction-band bottom. (+1/0) lies 0.75 eV above the valence-band top and 1.37 eV below the conduction-band bottom.", "At a charge of 0, it has 1 S at 2.18 Å and 1 P at 2.23 Å, and one S atom has moved 1.0 Å away from it. At a charge of +1, with one unpaired electron and 45% of the atoms' spin on one Se, it has 1 Se at 2.43 Å, 1 S at 2.61 Å and 1 Dy at 2.92 Å. At a charge of +2, it has 1 S at 2.25 Å and 1 Se at 2.60 Å.", "Formation energy, not settled: 0.95 eV with the Fermi level in mid-gap (−0.02 eV at the valence-band top and 0.95 eV at the conduction-band bottom), under the conditions of growth that favour the defect most, with a chemical potential, counted from the element at 0 K, of 0.00 eV for Se, in equilibrium with elemental Se. Under the conditions that favour it least, it costs 0.15 eV more. Where the energy is below zero, the defect would form until it had moved the Fermi level. These energies put the crystal 12 meV per atom above its competing phases of other formulas, which is within the functional's error, so it is taken as level with them, which narrows the chemical potentials' range or fixes them.", "At a charge of +1 the defect can capture an electron from the conduction-band bottom, which frees 1.37 eV. Its luminescence isn't settled, since its levels aren't, so these numbers are only for information. The atoms then rearrange, by 35.9 amu^½ Å in mass-weighted distance, and give 0.15 eV to phonons, so the emission peaks at 1.22 eV. Of that relaxation, 0.08 eV is the correction for the cell's size, mostly for the ions' polarisation beyond it. The motion and its forces are only those within the cell. An atom moves by 1.5 Å or more, so that distance is too long if a like site lies nearer. They relax too little within the cell for the phonons' energy to be told from noise, but by a classical estimate the band is 0.21 eV wide at half its height at 300 K. As it came, that energy is 49 meV, for a Huang–Rhys factor of 3.1, which is only for information. The two states' parabolas cross 2.5 eV up, which is the classical barrier to capture without light. Any error in HSE06's gap passes into these energies.", "At a charge of +4, +2 and 0 at least one starting structure didn't settle, or rearranged the whole cell, and is left out. That near the valence-band top, and at so high a charge, (+2/+1) may not lie in the gap at all, given the error of the correction for the cell's size.", "These further numbers aren't settled. Another state at a charge of +4 isn't counted, since the whole cell rearranged. If it is counted, then by r²SCAN+rVV10's own states, at +4, +3, +2, +1, 0, −1 and −2, the uncounted state at a charge of +4 misses being stable by 0.66 eV."], "on_the_method": {"known_error": "This sort of defect wasn't checked systematically, but donors' levels deeper than 0.1 eV were 0.4 eV from measured ones on average, and anion vacancies' 0.6 eV; formation energies were 0.5 eV off for Schottky and Frenkel pairs, nearly all in halides, and a like calculation of neutral oxygen vacancies was 0.8 eV off."}}, "run_times": {"this_property": ["Our DFT code, r²SCAN single point (12 atoms, 36 k-points): 14 s on 4 vCPUs (Intel Xeon).", "Our DFT code, r²SCAN single point (12 atoms, 140 k-points): 19 s on 16 vCPUs (Intel Xeon).", "Our DFT code, r²SCAN single point with band energies, 2 runs (12 atoms, 36 k-points): 10 s (bands at 66 k-points) and 12 s (bands at 126 k-points) on 16 vCPUs (AMD EPYC).", "Our DFT code, r²SCAN single point with band energies, 2 runs (12 atoms): 24 s (36 k-points, bands at 15 k-points) and 33 s (60 k-points, bands at 4 k-points) on 4 vCPUs (Intel Xeon).", "Our DFT code, HSE06 single point with band energies (12 atoms, 36 k-points, bands at 5 k-points): 3.9 min on 16 vCPUs (AMD EPYC).", "Our DFT code, r²SCAN DFPT Γ-point phonons, permittivity and Born charges with their ground state (12 atoms, 48 k-points, 576-point k-mesh for the field's response in a reduced basis): 11 min on 16 vCPUs (AMD EPYC).", "pydefect, finite-size charge corrections, 32 runs: 2 to 4 s each on 4 vCPUs (AMD EPYC), summing to 1.8 min.", "Its runs, timed or not, include those on the perfect crystal, and any on an element, but not those behind its hull of competing phases."]}}